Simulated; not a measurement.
{"formula": "BaZn2", "space_group": "C2/c", "property": "optical response and colour of a metal", "method": {"name": "r²SCAN", "program": "dft", "known_error": "In our tests on 21 metals, its reflectance near 633 nm missed the measured one by 4 percentage points in the median, but by 19 to 28 in copper, TiN and AuAl₂, and in an earlier test by 38 in VN."}, "notes": ["The spectrum is that of independent particles, without local fields or spin–orbit coupling. The free electrons' damping isn't calculated, but taken as 0.1 eV. The transitions between bands are smeared by 0.1 eV, and their lifetimes, which would smooth peaks and dips, are left out.", "A reflectance is a flat surface's at normal incidence, and the colour is that of its mirror reflection in daylight. They and ε are means over polarisations. The film is free-standing and has that mean ε, and the sunlight is AM1.5G. The sphere is far smaller than the wavelength, and a value for a range is a mean over photon energy. The dip is the lowest clear local minimum from 390 to 750 nm, and its place is only rough.", "The lowest plasmon is taken as the first energy at which ε₁ rises through zero with an ε₂ under 2, or under 5 if that zero is sharp. The strongest peak of energy loss can lie far higher. Over 8 eV ε₁ often grazes zero, so the plasmon can be many eV wide, and another zero could have counted. Its energy hasn't been tested against measurement."], "values": {"unscreened_plasma_energy_of_free_electrons_eV": 3.62, "least_unscreened_plasma_energy_over_polarisations_eV": 3.34, "polarisation_of_plasmon_and_onset": "in the direction in which the crystal conducts best", "lowest_plasmon_eV": 10.11, "interband_onset_eV": null, "reflectance_percent": {"450 nm": 62, "550 nm": 56, "633 nm": 53, "650 nm": 53}, "permittivity_at_633_nm": {"ε1": -0.56, "ε2": 17}, "dip_in_reflectance": {"wavelength_nm": 740, "reflectance_percent": 50}, "interband_ε2": {"0.5 eV": 69, "0.75 eV": 54, "1 eV": 33, "1.25 eV": 20, "1.5 eV": 14, "2 eV": 17, "3 eV": 11, "5 eV": 3.8}, "plasmonic_quality_−ε1/ε2_at_633_nm": 0.03, "colour_CIELAB": {"L*": 80, "a*": -1, "b*": -5, "C*": 5}, "sunlight_absorbed_by_an_opaque_piece_percent": 38, "daylight_through_a_10_nm_film_percent": 24, "width_of_hyperbolic_range_eV": 0.0, "absorption_of_a_small_sphere_in_water_um2_per_um3": {"400 to 700 nm": 17, "700 to 1350 nm": 7.0}, "mean_interband_ε2_from_800_to_2500_nm": 36}, "structure": {"cell": {"a": 9.52, "b": 7.549, "c": 5.049, "beta": 121.59}, "sites": [["Ba", "4e", 0, 0.1859, 0.25], ["Zn", "8f", 0.1665, 0.4046, 0.9159]], "relaxed_in": "r²SCAN", "starting_structure": "a calculated one from the Materials Project"}, "ground_state": {"method": "r²SCAN", "program": "dft", "energy_above_hull_meV_per_atom": 25, "magnetic_order": "none"}, "notes_on_the_results": {"notes": ["The free electrons' plasma energy is 3.62 eV (4.0 along c, 3.5 perpendicular to the bc plane and 3.3 along b). The plasmon is given for light polarised in the direction in which the crystal conducts best. That polarisation's ε₁ first rises through zero at 1.70 eV, but with an ε₂ of 14 that is too damped to count as a plasmon. The lowest zero that is sharp, or has little loss, is the plasmon at 10.11 eV.", "Up to 8 eV, the mean ε₂ of the transitions between bands has local peaks of 19 at 2.2 eV and 2.1 at 7.4 eV. For light polarised in the direction in which the crystal conducts best, the ε₂ of the transitions between bands is already over 1 at 0.3 eV, the lowest energy that is looked at, so no onset is given. A clear window, in which it stays under 1 just above the plasmon, is looked for only where the plasmon lies under 5 eV.", "At 633 nm, by axis, ε is −4.5 + 15i nearly perpendicular to the bc plane, −1.8 + 18i at 5° from c and 4.6 + 19i along b. Depending on the polarisation, the reflectance runs from 50 to 56%, a contrast of 6 points.", "The absorption of a small sphere of it in water has no strong, clear peak between 0.5 and 5 eV, but rises to 132 μm² per μm³ by 5 eV. The sphere's plasmon needs ε₁ near −3.5 and a small ε₂.", "From 1.56 eV to 2.26 eV, ε₁ is negative for one polarisation and positive for another. But to count as hyperbolic it has to be larger in size than ε₂ in both, and no such range is 0.05 eV wide. Within that stretch it comes nearest at 1.69 eV, where ε is −4.3 + 15i nearly perpendicular to the bc plane and 4.3 + 16i along b.", "The remaining notes are on the crystal's structure and ground state.", "The crystal's structure is within 0.1 Å of space group Imma."]}, "run_times": {"this_property": ["r²SCAN single point with independent-particle optics (6 atoms, 384 k-points, 54 empty bands): 84 min on 4 vCPUs (AMD EPYC)."]}}